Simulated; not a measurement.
{"formula": "LaAuZnP2", "space_group": "P3m1", "property": "band gap", "method": {"name": "HSE06, without phonons or spin–orbit coupling, but for the values that name the coupling", "program": "dft"}, "notes": ["The change that spin–orbit coupling makes to the gap is from HSE06 made self-consistent with it.", "The remaining notes are on the crystal's structure and ground state.", "The ground state's two gaps alone don't show whether spin–orbit coupling has inverted the bands."], "caution": "Some of these results are doubtful; see the notes after them.", "values": {"band_gap_eV": 0.23, "gap_type": "indirect", "valence_top_at": "Γ", "conduction_bottom_at": "L", "least_direct_gap_eV": 0.45, "least_direct_gap_at": "Γ", "band_gap_with_spin_orbit_eV": 0.23, "least_direct_gap_with_spin_orbit_eV": 0.42}, "structure": {"cell": {"a": 4.189, "c": 6.857}, "sites": [["La", "1a", 0, 0, 0], ["Au", "1b", "1/3", "2/3", 0.3318], ["Zn", "1c", "2/3", "1/3", 0.6159], ["P", "1b", "1/3", "2/3", 0.7302], ["P", "1c", "2/3", "1/3", 0.2534]], "relaxed_in": "r²SCAN", "starting_structure": "a calculated one, made by putting other elements into a structure from the Materials Project or the Crystallography Open Database and relaxing it with the learned potential PET-OMat"}, "ground_state": {"method": "r²SCAN", "program": "dft", "energy_above_hull_meV_per_atom": 36, "band_gap_eV": 0.09, "band_gap_with_spin_orbit_eV": 0.06, "magnetic_order": "none"}, "notes_on_the_results": {"notes": ["In so narrow a gap the coupling may have inverted the bands, which this calculation doesn't check."], "on_the_method": {"known_error": "In our tests on 27 semiconductors to which it gave under 1 eV, HSE06 missed the measured gap by 0.2 eV on average."}}, "run_times": {"this_property": ["HSE06 single point with band energies, 2 runs (5 atoms, 196 k-points): 22 s (bands at 2 k-points) and 22 s (bands at 4 k-points) on 16 vCPUs (AMD EPYC).", "HSE06+SOC single point with band energies, 3 runs (5 atoms, 196 k-points): from 3.3 min (bands at 15 k-points) to 4.2 min (bands at 3 k-points) on 16 vCPUs (AMD EPYC), summing to 11 min.", "Together these used 3.2 vCPU-hours."]}}